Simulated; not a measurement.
{"property": "core-level binding energies and their shifts (XPS)", "surface": "hydroxylated α-Al₂O₃(0001), with 15.3 bridging OH per nm²", "species": "NH (imidogen), adsorbed whole. Its N is bonded to 1 O of the surface. It accepts 2 hydrogen bonds.", "structure_from": "r²SCAN+rVV10 in our DFT code relaxed it, after a search with a learned potential. It's the lowest structure found in which the adsorbate stays whole, but the search also met a lower product of a reaction. In that functional it lies at -0.49 eV from the clean slab and the free adsorbate.", "series": ["Core levels after adsorption of NHx on hydroxylated α-Al₂O₃(0001), with 15.3 bridging OH per nm², changing the number of H", "Core levels after adsorption of NH on hydroxylated crystalline oxides, changing the oxide", "Core levels after adsorption of NH on the metals, nitrides and oxides that meet in selective deposition, changing the surface", "Core levels after adsorption of NH on α-Al₂O₃(0001), changing how the surface is ended"], "slab": "The slab was cut from the bulk crystal, with 4 Al–O₃–Al layers, of which the lowest is held. Each outer Al was replaced by three H. Its back is bare and relaxed. Here its cell has 49 Al, 84 O, 22 H and N in all, on 1.37 nm², which makes 0.73 of the added species per nm².", "definition": "A binding energy is the energy that takes one electron out of that atom's core shell, with the other electrons relaxed and the nuclei held, as in the main line of an X-ray photoelectron spectrum (XPS). It counts from the clean face's vacuum level, with the substrate's own lines held where they are on the clean face, as spectra are aligned in practice. A measured spectrum counts from the sample's Fermi level, and so lies several eV lower, so it's the distances between the lines here, the substrate's included, that compare with one. A shift is this line less the other, so that a positive one is a higher binding energy. Its initial-state part is the change in the depth of the shell's Kohn–Sham level without a hole, and its final-state part is the rest, which is negative where the hole is better screened. Satellites, multiplets and vibrations are left out.", "method": "Plane-wave PAW DFT in VASP 6.6.1, in r²SCAN, HSE06 and PBEsol, all on that one structure, with a cutoff of 450 eV, real-space projectors, Gaussian smearing of 0.05 eV, the Γ point, and the Coulomb kernel cut off across the vacuum. The PAW files are Al_GW, O, H and N_GW. Each energy is the difference of two self-consistent total energies, with and without the hole (ΔSCF). The hole is spherical and has no spin, and the rest of the core is frozen. The runs have no spin. The electron leaves the slab. Our own classical correction turns the thin slab, with a hole in every cell, into a thick solid with one hole. It treats the hole as a charge in a layered dielectric (after Komsa and Pasquarello, Phys. Rev. Lett. 110, 095505, 2013), whose permittivity is the slab's own answer to a field in r²SCAN. With a hole the bands' fillings are held, with few or no empty bands, so VASP's warnings of too few bands and of their order are expected. The energy is minimised until a step gains under 3 meV, or for at most 16 steps (twice, if those still gain over 30), in PBEsol from the ground state's orbitals, and then in each other functional from the last one's. That aims at the state which grows out of the ground state, though where the hole pulls an empty level down, electrons can drift into it. Charges are Bader's, from critic2, and count the hole's own. They're only a rough guide to a shift, since a hole makes its atom's basin swell, and the border between two atoms of one element moves easily. So a species' gain of Bader electrons overstates what the hole draws from the slab, most of all where its atom is bonded to the surface. A bond here is a distance within about 0.4 Å of the sum of two covalent radii.", "scale": "The calculation gives only differences, so each functional is made to match one measured line of each element, which no shift depends on: N 1s at 405.52 eV in NH3 gas (as given by Jana and Herbert, 2023); O 1s at 539.9 eV in H2O gas (as given by Ozaki et al., 2016); Al 2p3/2 at 72.7 eV from the Fermi level in aluminium (as given by Preobrajenski et al., 2021), with HSE06 made to match r²SCAN on AlCl3 gas instead. ", "known_errors": "Our lab check was on OH, water and small molecules on oxides, half of them on TiO₂. r²SCAN missed 14 measured shifts between two lines of one element in one sample by 0.30 eV on average, or 11% of their mean size (HSE06 by 0.31 eV and PBEsol by 0.29 eV), and by 1.1 at most, and had the right sign in 14 of the 14 of 0.2 eV or more. It missed 4 distances between lines of unlike elements by 0.34 eV on average, or 0.16% (HSE06 by 0.26 eV and PBEsol by 0.53 eV), and by 0.5 at most. That met our own marks. The scale of Al is set in a metallic crystal, and carries over to other materials less well. On such scales r²SCAN's binding energies of gases were off from measurements by -0.1 to +0.1 eV for Sn, -1.2 to -0.3 eV for Ti, -1.1 to -0.3 eV for Cr, +0.3 to +0.4 eV for Fe and +0.2 to +0.9 eV for Co (at most 0.3%), and no other element was tested. A distance between such a line and another element's has that error too, and shifts between like compounds should be surer. On the molecules by which we chose the PAW files, r²SCAN's shifts differed on average from those of all-electron PySCF, whose whole core relaxes, by 0.04 eV for N (1%; 8 molecules; 0.02 eV in the final-state part alone), 0.03 eV for O (2%; 8 molecules; 0.05 eV in the final-state part alone) and 0.15 eV for Al (6%; 6 molecules; 0.09 eV in the final-state part alone). In tests on a few insulators and semiconductors, a line moved by 0.03 eV on average and 0.16 at most with the holes twice as far apart, at the same coverage (21 holes, in PBEsol); by 0.03 eV on average and 0.10 at most with a thicker slab (9 holes, in PBEsol); by 0.01 eV on average and 0.08 at most with a finer k-mesh (15 holes, in PBEsol); by 0.03 eV on average and 0.13 at most with a cutoff of 600 eV and exact projectors (9 holes, in r²SCAN). Between our thin slabs of one compound, the distance of the substrate's own lines from each other varies by up to about 0.4 eV (0.7 in SrTiO₃). No shift of a surface species from a free molecule was checked against measurements, and such a one also has the error of the face's vacuum level. The lines are for this coverage, and include the field of the species in the other cells. In three PBEsol tests outside metals, a quarter of the coverage moved a line by 0.14 to 0.37 eV, or 14 to 27% of the species' change to the vacuum level. A line also depends on its structure: bonds 0.02 Å shorter moved one molecule's Hf 4f by 0.22 eV.", "substrate": {"about": "Its own lines are of a hole on one atom near the clean slab's middle, which is only 4 Å under its outermost atoms, moved by their initial-state shifts to the mean of that element's atoms there.", "binding_energy_eV": {"Al 2p3/2": {"r²SCAN": 77.52, "HSE06": 77.42, "PBEsol": 77.28}, "O 1s": {"r²SCAN": 534.24, "HSE06": 534.16, "PBEsol": 534.34}}, "standard_deviation_of_those_atoms'_levels_in_r²SCAN_eV": {"Al": 0.13, "O": 0.04}, "electronic_permittivity_in_the_slab's_middle_in_r²SCAN": 3.1, "change_of_the_vacuum_level_from_the_clean_face's_in_r²SCAN_eV": 0.52}, "lines": [{"line": "N 1s", "atom": "N1", "which_is": "N in NH, bonded to H, and to O of the surface", "atoms_like_it_with_itself": 1, "bond_lengths_ang": {"H": [1.02], "surface O": [1.53]}, "hydrogen_bonds": ["accepted from O, 1.78 Å from the H", "accepted from O, 1.72 Å from the H"], "height_over_the_clean_face's_outermost_heavy_atom_ang": 1.4, "doubt": "Its energy was slow to settle, probably as electrons drifted into a level that the hole pulls down. So every functional's value may include some or all of that transfer, and a measured line may be split, or lie higher. ", "binding_energy_eV": {"r²SCAN": 402.2, "HSE06": 402.29, "PBEsol": 402.25}, "shifts": [{"from": "free NH3's N bonded to 3 H", "eV": {"r²SCAN": -3.32, "HSE06": -3.23, "PBEsol": -3.27}, "initial-state_part_in_r²SCAN_eV": -0.84, "final-state_part_in_r²SCAN_eV": -2.48}], "in_r²SCAN": {"bader_charge_without_and_with_the_hole_e": [-0.72, -0.64], "species'_gain_of_bader_electrons_with_the_hole": 0.59, "correction_for_the_hole's_images_already_included_eV": 2.26}}, {"line": "O 1s", "atom": "O2", "which_is": "surface O bonded to H and 2 Al, and to N of the species", "atoms_like_it_with_itself": 1, "bond_lengths_ang": {"H": [0.99], "Al": [1.91, 2.09], "species N": [1.53]}, "hydrogen_bonds": ["donated to O, 2.01 Å from the H", "donated to O, 1.99 Å from the H"], "height_over_the_clean_face's_outermost_heavy_atom_ang": 0.0, "binding_energy_eV": {"r²SCAN": 537.52, "HSE06": 537.42, "PBEsol": 537.61}, "shifts": [{"from": "the substrate's own line", "eV": {"r²SCAN": 3.28, "HSE06": 3.27, "PBEsol": 3.27}, "initial-state_part_in_r²SCAN_eV": 2.93, "final-state_part_in_r²SCAN_eV": 0.35}], "in_r²SCAN": {"bader_charge_without_and_with_the_hole_e": [-1.15, -0.78], "correction_for_the_hole's_images_already_included_eV": 2.21}}], "agreement_of_the_functionals": {"shifts_whose_sign_they_agree_on": 2, "shifts_whose_sign_they_disagree_on": 0, "their_mean_span": "0.05 eV, or 2% of the shifts' mean size"}, "clean_face's_top_atoms'_binding_energies_in_r²SCAN_eV": ["O bonded to H and 2 Al, 0.0 Å deep: 535.89", "O bonded to 4 Al, 2.2 Å deep: 534.48"], "structure": {"about": "In Å, with z along the outward normal. The atoms with lines are numbered, and the rest of the species and the slab's nearest atoms follow.", "cell_ang": [[12.576, 0.0, 0.0], [-6.288, 10.891, 0.0], [0.0, 0.0, 19.0]], "atoms": ["N1 0.00 0.00 0.00", "O2 0.58 -0.11 -1.41", "H 0.69 -0.55 0.51", "H 1.33 0.54 -1.45", "H -1.50 -0.49 -0.67", "H -0.79 1.46 -0.63", "Al 0.93 -1.73 -2.36", "Al -0.94 0.41 -2.75", "O -2.00 -0.59 -1.54", "O -1.13 1.84 -1.48", "O 2.00 -0.71 -3.57", "O -0.46 -1.21 -3.59", "O 2.44 -2.01 -1.42", "H 0.10 -3.01 -0.58", "O 0.28 1.53 -3.61", "O 3.33 0.35 -1.47", "O 1.52 2.52 -1.51", "O -0.21 -2.80 -1.46", "H 1.66 2.63 -0.57", "H 3.57 0.01 -0.61", "Al -0.04 2.99 -2.32", "Al 1.80 0.91 -4.45", "Al 3.61 -1.14 -2.65", "H 2.87 -2.83 -1.14"]}, "run_times": ["the ground state of a slab in VASP, in PBEsol and then r²SCAN and then HSE06, with its answer to a field (156 atoms): 1,325 s on 16 vCPUs (AMD EPYC).", "a core hole of a slab in VASP, in PBEsol and then r²SCAN and then HSE06, 2 runs (156 atoms): 1,001 to 1,136 s each on 16 vCPUs (AMD EPYC)."]}